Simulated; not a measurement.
{"conductor": "Au (fcc)", "space_group": "Fm-3m (225)", "shape": "a free-standing wire along [100]", "atoms_in_the_bare_cut's_repeat": "Au21", "nominal_diameter_nm_at_r²SCAN's_lattice": 1.07, "series": ["The wires of Au (fcc) along [100]", "Conductors' bare wires of about 1.25 nm in diameter"], "about": "The ballistic conductance counts the channels that are open along the current, with the atoms at rest. It's the most that this perfect periodic structure could pass, with ideal contacts, and isn't a resistivity: a real line conducts far less once it's longer than a mean free path, and roughness can scatter its surface's states most.", "method": "Plane-wave PAW DFT in VASP, in r²SCAN, PBEsol, RPBE and PBEsol+SOC, at 450 eV, with the datasets Au, about 11 Å of vacuum and no dipole correction. The structure is r²SCAN's, and in PBEsol and RPBE it's scaled evenly to that method's own bulk volume, without being relaxed again. PBEsol+SOC adds spin–orbit coupling to PBEsol's converged potential, without further self-consistency. The self-consistent run, which gives the work function, has a Gaussian smearing of 0.06 eV, and k-points that span 60 Å or more. In its fixed potential we took the bands and their slopes at 46 k-points in r²SCAN, on a mesh that is 3 times as fine near the Fermi level. Our own script then continued each level linearly across its cell of that mesh, found the chemical potential at 300 K, and averaged the number of open channels over the electrons' energies. The bulk's values are calculated likewise, along the same direction. The nominal diameter and cross-section are those of a cylinder that holds the conductor's atoms at the bulk's mean volume for an atom. The excess energy is at 0 K, over as much of the bulk crystal as its atoms make. 1 fΩ m² is 10⁻¹⁵ Ω m², and one quantum is 77.5 µS.", "structure_found_by": "Of the round cuts of about this diameter through the crystal, we took the one that breaks the fewest bonds for its girth, by a count of bonds and not by DFT. It keeps r²SCAN's bulk lattice along its axis, in the shortest repeat. PBEsol relaxed all its atoms, both as cut and from a shaken start with no symmetry. The shaken one ended no lower, to within 7 meV, so r²SCAN then relaxed the other. Longer repeats and other packings weren't searched, so it needn't be the lowest form, and a real wire might reconstruct or break up. r²SCAN's relaxation has 0.1 eV of smearing, and k-points that span 40 Å or more. With those it also tried a start with parallel moments and one with mixed signs. No moment of 0.1 μB stayed that lowers the cell by 3 meV, so the final runs start with no spin. r²SCAN was also searched again with its final run's settings, from parallel and mixed moments, and the lowest settled state is taken if it's over 3 meV lower, in that method alone and with no further relaxation.", "tests": "Our sums gave free electrons' exact conductance within 1% in one, two and three dimensions, but they can miscount at a node or a small gap, usually upwards, unless the mesh there is very fine. Several metals' bulk conductances are within about 1% of those that a second code, our DFT code, gave by another method, and CoSi's and CuAl2's within 3%. A finer mesh moved most tested bulks' by at most about 1%. In six wires, of Cu, Ru, Mo, NiAl, CoSi and NbAs, a cutoff of 600 eV, 5 Å more vacuum or denser k-points in the self-consistent run moved r²SCAN's conductance by at most 1.3%, its excess energy by 0.2% and its work function by 0.09 eV (2%). Two other settings matter more. ", "lab_check": "The conductance hasn't been checked against measurements. The work functions missed our check, on 24 clean faces of ten elements, in films of 1.5 nm or more, against Derry, Kern and Worth's recommended values (as arXiv:1902.07811 quotes them). On average r²SCAN's were 0.28 eV (5.9%) off, PBEsol's 0.20 eV (4.2%) and RPBE's 0.41 eV (8.7%), mostly too low, where our mark was 5%. Their changes between faces were 38 to 43% off, against a mark of 35%, though about 89% had the right sign.", "results": {"r²SCAN": {"ballistic_conductance_along": {"[100]": {"in_quanta_of_2e2_over_h": 10.9, "per_area_of_the_cross_section_per_fOhm_m2": 0.944, "the_bulk's_per_fOhm_m2": 0.867, "over_the_bulk's": 1.09, "quanta_with_the_chemical_potential_shifted_by_eV": {"-0.2": 9.99, "-0.1": 10.1, "+0.1": 11.7, "+0.2": 11.7}, "conductivity_over_the_bulk's_if_all_states_had_one_lifetime": 0.923}}, "density_of_states_at_the_chemical_potential_per_eV_and_atom_of_the_conductor": 0.376, "the_bulk's_density_of_states": 0.27, "work_function_eV": 4.98, "excess_energy_eV_per_atom": 0.486, "excess_energy_per_nominal_surface_J_m2": 1.18}, "PBEsol": {"lengths_scaled_by": 0.9891, "ballistic_conductance_along": {"[100]": {"in_quanta_of_2e2_over_h": 11.0, "per_area_of_the_cross_section_per_fOhm_m2": 0.975, "the_bulk's_per_fOhm_m2": 0.883, "over_the_bulk's": 1.1, "quanta_with_the_chemical_potential_shifted_by_eV": {"-0.2": 9.96, "-0.1": 10.3, "+0.1": 11.7, "+0.2": 11.7}, "conductivity_over_the_bulk's_if_all_states_had_one_lifetime": 0.918}}, "density_of_states_at_the_chemical_potential_per_eV_and_atom_of_the_conductor": 0.379, "the_bulk's_density_of_states": 0.284, "work_function_eV": 5.08, "excess_energy_eV_per_atom": 0.542, "excess_energy_per_nominal_surface_J_m2": 1.35}, "RPBE": {"lengths_scaled_by": 1.0173, "ballistic_conductance_along": {"[100]": {"in_quanta_of_2e2_over_h": 10.7, "per_area_of_the_cross_section_per_fOhm_m2": 0.896, "the_bulk's_per_fOhm_m2": 0.839, "over_the_bulk's": 1.07, "quanta_with_the_chemical_potential_shifted_by_eV": {"-0.2": 9.92, "-0.1": 10.0, "+0.1": 11.8, "+0.2": 11.2}, "conductivity_over_the_bulk's_if_all_states_had_one_lifetime": 0.917}}, "density_of_states_at_the_chemical_potential_per_eV_and_atom_of_the_conductor": 0.403, "the_bulk's_density_of_states": 0.295, "work_function_eV": 4.83, "excess_energy_eV_per_atom": 0.316, "excess_energy_per_nominal_surface_J_m2": 0.74}, "PBEsol+SOC": {"lengths_scaled_by": 0.9891, "ballistic_conductance_along": {"[100]": {"in_quanta_of_2e2_over_h": 8.76, "per_area_of_the_cross_section_per_fOhm_m2": 0.775, "the_bulk's_per_fOhm_m2": 0.883, "over_the_bulk's": 0.878, "quanta_with_the_chemical_potential_shifted_by_eV": {"-0.2": 9.87, "-0.1": 9.69, "+0.1": 8.52, "+0.2": 10.1}, "conductivity_over_the_bulk's_if_all_states_had_one_lifetime": 0.612}}, "density_of_states_at_the_chemical_potential_per_eV_and_atom_of_the_conductor": 0.406, "the_bulk's_density_of_states": 0.3}}, "agreement_on_the_conductance_per_area": {"[100]": {"range_across_methods_as_percent_of_their_mean": 22, "it_is": "above the bulk's in some methods, and below it in others"}}, "inside_the_wire": {"about": "In r²SCAN. The shares of the conductance along [100] weigh each state by its projections on the atoms' spheres, which favour d orbitals.", "a_bond_joins_atoms_of_the_ideal_cut_within_A": 3.5, "percent_of_the_bulk's_bonds_lost": 27, "mean_change_in_a_bond's_length_percent": -1.2, "widest_distance_across_between_nuclei_A": 8.9, "percent_of_atoms_that_lost_a_bond": 76, "percent_of_the_conductance_on_those": 78}, "structure_in_r²SCAN": {"repeat_A": [[4.1272, 0.0, 0.0]], "currents'_directions": {"[100]": [1.0, 0.0, 0.0]}, "atoms_A": [["Au", 0.0, 5.05, 8.747], ["Au", 2.064, 6.441, 7.354], ["Au", 2.064, 6.442, 10.14], ["Au", 2.064, 3.658, 7.354], ["Au", 2.064, 3.659, 10.14], ["Au", 0.0, 8.203, 8.747], ["Au", 0.0, 5.05, 5.594], ["Au", 0.0, 5.05, 11.9], ["Au", 0.0, 1.897, 8.747], ["Au", 0.0, 7.924, 5.873], ["Au", 0.0, 7.924, 11.621], ["Au", 0.0, 2.177, 5.872], ["Au", 0.0, 2.176, 11.621], ["Au", 2.064, 9.222, 10.28], ["Au", 2.064, 3.517, 4.576], ["Au", 2.064, 6.583, 12.918], ["Au", 2.064, 0.878, 7.214], ["Au", 2.064, 9.221, 7.214], ["Au", 2.064, 6.583, 4.576], ["Au", 2.064, 3.517, 12.918], ["Au", 2.064, 0.879, 10.28]]}, "run_times": ["r²SCAN relaxation of a bulk crystal, in VASP, 2 runs (1 atoms): 11 to 29 s each on 16 vCPUs (AMD EPYC, Intel Xeon).", "r²SCAN bands of a bulk crystal, in VASP (1 atoms): 140 s on 16 vCPUs (AMD EPYC).", "PBEsol relaxation of a bulk crystal, in VASP, 2 runs (1 atoms): 5 to 12 s each on 16 vCPUs (AMD EPYC).", "PBEsol bands of a bulk crystal, in VASP (1 atoms): 50 s on 16 vCPUs (AMD EPYC).", "RPBE relaxation of a bulk crystal, in VASP, 2 runs (1 atoms): 8 to 11 s each on 16 vCPUs (AMD EPYC).", "RPBE bands of a bulk crystal, in VASP (1 atoms): 76 s on 16 vCPUs (Intel Xeon).", "PBEsol bands with spin–orbit coupling of a bulk crystal, in VASP (1 atoms): 169 s on 16 vCPUs (Intel Xeon).", "PBEsol relaxation of a wire, in VASP, 2 runs (21 atoms): 387 to 448 s each on 32 vCPUs (Intel Xeon).", "r²SCAN relaxation of a wire, in VASP (21 atoms): 527 s on 32 vCPUs (Intel Xeon).", "r²SCAN single point of a wire, in VASP, 4 runs (21 atoms): 500 to 673 s each on 32 vCPUs (AMD EPYC, Intel Xeon).", "r²SCAN bands of a wire, in VASP (21 atoms): 777 s on 32 vCPUs (AMD EPYC).", "r²SCAN single point of a bulk crystal, in VASP (1 atoms): 58 s on 16 vCPUs (AMD EPYC).", "PBEsol bands of a wire, in VASP (21 atoms): 709 s on 32 vCPUs (AMD EPYC).", "PBEsol single point of a bulk crystal, in VASP (1 atoms): 14 s on 16 vCPUs (AMD EPYC).", "RPBE bands of a wire, in VASP (21 atoms): 705 s on 32 vCPUs (AMD EPYC).", "RPBE single point of a bulk crystal, in VASP (1 atoms): 17 s on 16 vCPUs (Intel Xeon).", "PBEsol bands with spin–orbit coupling of a wire, in VASP (21 atoms): 2,148 s on 32 vCPUs (Intel Xeon)."]}